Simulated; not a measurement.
{"formula": "TaRh3", "space_group": "Pm-3m", "property": "relaxed structure and ground state", "method": {"name": "r²SCAN", "program": "dft", "spin_orbit_shift_from": {"band gap": "r²SCAN+SOC", "formation energy": "r²SCAN+SOC"}, "in_general": "The crystal is relaxed with density functional theory in a plane-wave PAW code, using r²SCAN, a meta-GGA functional, with spin. DFT starts from a learned potential's guess (PET-MAD or PET-OMat) where that lies near the starting structure, and from the starting structure too where the guess goes far. A few collinear magnetic orders are tried wherever a moment survives, and the relaxation keeps the starting symmetry unless such an order lowers it. All this is at 0 K, for perfectly ordered crystals, without zero-point energy, spin–orbit coupling, a Hubbard U or long-range dispersion forces."}, "structure": {"cell": {"a": 3.864}, "sites": [["Ta", "1a", 0, 0, 0], ["Rh", "3c", 0, 0.5, 0.5]], "relaxed_in": "r²SCAN", "starting_structure": "a measured one from the Crystallography Open Database", "before_relaxation": {"space_group": "Pm-3m", "cell": {"a": 3.86}, "sites": [["Ta", "1a", 0, 0, 0], ["Rh", "3c", 0, 0.5, 0.5]]}}, "values": {"volume_Å3_per_atom": 14.42, "density_g_per_cm3": 14.1, "formation_energy_eV_per_atom": -0.649, "cohesive_energy_eV_per_atom": 6.72, "band_gap_eV": 0.0, "formation_energy_with_spin_orbit_eV_per_atom": -0.649, "band_gap_with_spin_orbit_eV": 0.0, "magnetic_order": "none"}, "measured": ["Measured at an unlisted temperature: a = 3.860 Å (Transactions of the American Institute of Mining, Metallurgical and Petroleum Engineers 215, 976, 1959; COD 1537859). The relaxed volume is 0.3% larger."], "notes_on_the_results": {"notes": ["Relaxed TaRh₃: space group Pm-3m, 4 atoms in the primitive cell, 14.42 Å³ per atom, 14.10 g/cm³", "Neighbours: Ta has 12 Rh at 2.73 Å [cuboctahedron]. Rh has 4 Ta at 2.73 Å and 8 Rh at 2.73 Å [cuboctahedron]. The shortest Ta–Ta distance is 3.86 Å.", "Formation energy: −0.649 eV per atom, from bcc Ta (space group Im-3m) and fcc Rh (space group Fm-3m).", "Cohesive energy: 6.72 eV per atom, from free atoms. The elements' own are Ta 7.96, Rh 5.44. The calculated values leave out spin–orbit coupling.", "Magnetism: no moments. No lower state came from starting with parallel spins.", "Band gap (r²SCAN): none, so it is a metal. The density of states at the Fermi level, averaged over about 0.1 eV, is 0.47 per eV per atom.", "In r²SCAN it is a metal with spin–orbit coupling and without it. The coupling hardly changes the density of states at the Fermi level.", "In r²SCAN the coupling hardly changes the formation energy."]}, "run_times": {"this_calculation": ["r²SCAN single point, 4 runs (4 atoms): from 4 s (9×9×9 k-mesh, light settings) to 7 s (9×9×9 k-mesh, spin-polarised, light settings) on 4 vCPUs, summing to 21 s.", "r²SCAN relaxation, 2 runs (4 atoms): 5 s (686 k-points, 5 steps) and 12 s (3,456 k-points, 4 steps) on 4 vCPUs.", "r²SCAN single point with band energies (4 atoms, 686 k-points, bands at 140 k-points): 7 s on 4 vCPUs (AMD EPYC).", "r²SCAN single point with density of states (4 atoms, 2,916 k-points): 8 s on 4 vCPUs (Intel Xeon).", "r²SCAN+SOC single point with density of states (4 atoms, 2,916 k-points): 8 s on 16 vCPUs (Intel Xeon).", "Together these used 5.7 vCPU-minutes."]}}